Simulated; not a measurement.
{"formula": "Ca6IrAu", "space_group": "P-31c", "property": "relaxed structure and formation energy", "method": {"name": "r²SCAN", "program": "our DFT code", "known_error": "On alloys and other crystals with few anions or none in our tests, it missed measured formation enthalpies by 0.05 eV per atom and volumes by 1.5% on average. Its competing phases and elements may have used any of our builds. Put on one zero, their energies agreed within 0.13 meV per atom in nine of ten, but about one magnetic run in fifty ended in another state."}, "notes": ["A learned potential took the relaxation's first steps, and DFT finished it. No distortion of lower symmetry was looked for, except any that an order of spins or orbitals brings, so the crystal may be unstable against one.", "The values with spin–orbit coupling rest on a further run, with no atom moved. All the others leave it out. In our tests on six compounds, our DFT code and VASP differed by 0.01 eV per atom on average in the coupling's effect on the formation energy.", "The hull is built from a list of measured and predicted phases of these elements, in the same method. Most of those were relaxed by a learned potential and then loosely by DFT, which in a few left the potential's cell as it was.", "In our tests the cohesive energies of 22 transition metals missed by 0.4 eV per atom on average, and a compound carries its elements' errors in proportion.", "The states at the Fermi level are averaged over about 0.1 eV.", "The formation energy is relative to fcc Ca, fcc Ir and fcc Au.", "Our list of phases has no other structure of this formula, so none was compared."], "values": {"formation_energy_eV_per_atom": -0.371, "energy_above_hull_meV_per_atom": 47, "cohesive_energy_eV_per_atom": 3.25, "band_gap_eV": 0.0, "states_at_fermi_level_per_eV_per_atom": 0.64, "unenhanced_sommerfeld_coefficient_mJ_per_K2_per_mol_of_atoms": 1.51, "density_g_per_cm3": 3.7, "volume_Å3_per_atom": 35.32, "magnetic_order": "none", "formation_energy_with_spin_orbit_eV_per_atom": -0.359, "band_gap_with_spin_orbit_eV": 0.0, "states_at_fermi_level_with_spin_orbit_per_eV_per_atom": 0.63, "dimensions_of_bonding": 3, "is_polar": false, "nearest_neighbours_Å": {"Ca–Ir": 2.77, "Ca–Au": 2.94}, "neighbours": {"Ca": "1 Ir at 2.77 Å and 1 Au at 2.94 Å (Ir–Ca–Au 134°)", "Ir": "6 Ca at 2.77 Å [octahedron]", "Au": "6 Ca at 2.94 Å [octahedron]"}, "shortest_distances_of_other_pairs_Å": {"Ca–Ca": 3.88}, "lowest_mixture_of_other_formulas": [{"formula": "Ca5Au2", "space_group": "C2/c", "share_of_atoms": 0.438, "formation_energy_eV_per_atom": -0.573, "structure_is_from": "the Materials Project"}, {"formula": "Ca4Ir", "space_group": "I4_1/amd", "share_of_atoms": 0.312, "formation_energy_eV_per_atom": -0.276, "structure_is_by_analogy": true}, {"formula": "Ca3Ir", "space_group": "Pnma", "share_of_atoms": 0.25, "formation_energy_eV_per_atom": -0.327, "structure_is_from": "Alexandria"}], "energy_above_that_mixture_meV_per_atom": 47}, "structure": {"cell": {"a": 6.953, "c": 13.498}, "sites": [["Ca", "12i", 0.0004, 0.3228, 0.62], ["Ir", "2b", 0, 0, 0], ["Au", "2c", "1/3", "2/3", 0.25]], "relaxed_in": "r²SCAN", "before_relaxation": {"source": "a calculated one from the Alexandria database", "space_group": "P-31c", "cell": {"a": 6.947, "c": 13.538}, "sites": [["Ca", "12i", 0.0052, 0.3268, 0.6199], ["Ir", "2b", 0, 0, 0], ["Au", "2c", "1/3", "2/3", 0.25]]}}, "notes_on_the_results": {"notes": ["No moments survive from a start with parallel spins."]}, "run_times": {"relaxation_and_ground_state": ["The learned potential PET-MAD, first guess at the structure, which DFT may not use (16 atoms): 15 s on 4 vCPUs (AMD EPYC).", "Our DFT code, r²SCAN single point, 2 runs (16 atoms): 24 s (75 k-points, light settings) and 75 s (32 k-points, spin-polarised) on 4 vCPUs (Intel Xeon).", "Our DFT code, r²SCAN single point (16 atoms, 75 k-points, spin-polarised, light settings): 14 s on 16 vCPUs (Intel Xeon).", "Our DFT code, r²SCAN relaxation, 2 runs (16 atoms): 22 s (196 k-points, 3 steps) and 23 s (75 k-points, 5 steps) on 16 vCPUs (Intel Xeon).", "Our DFT code, r²SCAN single point with band energies (16 atoms, 108 k-points, bands at 69 k-points): 22 s on 16 vCPUs (AMD EPYC).", "Our DFT code, r²SCAN single point with density of states (16 atoms, 48 k-points, 384-point k-mesh for the density of states): 19 s on 16 vCPUs (Intel Xeon).", "Our DFT code, r²SCAN+SOC single point with density of states (16 atoms, 48 k-points, 384-point k-mesh for the density of states): 46 s on 16 vCPUs (Intel Xeon).", "Together these used 47 vCPU-minutes."]}}